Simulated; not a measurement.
{"material": "amorphous La₅₇Zr₄₃ oxide", "nominal_atomic_percent": {"La": 20.99, "O": 63.17, "Zr": 15.84}, "how_its_cells_were_made": "The learned potential PET-MAD-S 1.6 cooled 6 melts of about 101 atoms (starting temperature 4000 to 4300 K) at 87 to 94 K/ps, with its pressure corrected to DFT's, to 45% of their starting temperature, and then to 300 K in a few ps. VASP, in r²SCAN+rVV10 without spin, then relaxed each glass's atoms and volume at 0 K. Springs kept the hot anions from pairing. So fast a quench leaves more disorder than a real glass has, and the composition may really crystallise or unmix.", "cell": "Number 5 of 6. One cell's values scatter about the glass's.", "atoms_in_the_cell": {"La": 22, "O": 65, "Zr": 16}, "structure": {"method": "A learned potential's quench, last relaxed in r²SCAN+rVV10 by our DFT code.", "cubic_cell_side_angstrom": 11.57, "positions_angstrom": {"La": [[0.4, 4.9, 4.12], [4.89, 11.11, 2.35], [8.04, 7.81, 9.94], [9.2, 5.66, 1.3], [1.39, 11.56, 0.22], [0.13, 7.93, 9.95], [11.41, 4.87, 7.78], [3.73, 4.57, 6.35], [6.73, 8.35, 2.02], [3.55, 6.49, 10.03], [0.59, 10.29, 3.92], [7.6, 0.26, 0.16], [8.3, 10.62, 4.42], [5.69, 7.85, 6.48], [7.4, 10.89, 7.94], [5.96, 2.14, 5.56], [3.91, 11.08, 5.66], [1.39, 4.14, 0.57], [10.56, 0.28, 8.56], [4.12, 1.79, 8.95], [4.67, 5.31, 2.72], [7.41, 4.4, 8.15]], "O": [[10.0, 7.6, 11.51], [8.23, 3.51, 6.17], [0.45, 10.41, 9.93], [10.26, 0.79, 3.93], [9.42, 9.63, 8.4], [3.65, 1.77, 6.63], [1.35, 5.91, 6.06], [0.95, 0.53, 2.43], [4.39, 4.98, 0.23], [5.51, 3.37, 7.6], [0.47, 9.26, 1.3], [8.22, 9.59, 11.47], [5.33, 9.84, 0.3], [1.25, 0.52, 7.77], [4.36, 7.61, 2.17], [9.99, 6.91, 8.47], [8.95, 1.08, 10.01], [11.29, 3.04, 5.91], [6.14, 6.01, 9.49], [6.31, 11.43, 6.02], [1.63, 6.68, 11.52], [3.97, 10.86, 7.98], [0.88, 8.91, 7.67], [5.69, 2.97, 10.57], [9.15, 8.89, 2.74], [10.46, 9.55, 5.44], [11.5, 1.93, 0.07], [6.07, 1.67, 1.56], [5.46, 9.14, 4.29], [3.43, 3.37, 2.17], [6.82, 4.42, 1.52], [1.52, 8.06, 3.72], [0.55, 3.07, 2.58], [11.08, 6.33, 2.41], [6.16, 9.01, 8.81], [3.33, 0.96, 1.37], [2.86, 2.67, 10.83], [3.87, 6.52, 7.65], [7.18, 10.73, 2.41], [3.29, 8.76, 6.04], [1.42, 6.37, 8.78], [4.32, 1.24, 3.97], [9.77, 6.27, 5.7], [5.99, 0.15, 9.72], [7.54, 6.48, 3.34], [6.89, 5.91, 6.4], [2.3, 3.33, 4.78], [9.2, 3.9, 3.62], [1.74, 0.64, 4.94], [3.1, 11.34, 10.25], [7.25, 6.75, 0.31], [7.89, 8.86, 6.29], [9.15, 0.71, 6.65], [6.29, 3.91, 4.07], [10.8, 4.57, 11.47], [2.0, 3.61, 7.7], [2.08, 5.62, 2.53], [8.26, 4.28, 10.48], [10.08, 11.4, 1.15], [10.54, 2.98, 8.84], [4.21, 6.41, 4.81], [3.03, 10.21, 3.52], [8.94, 2.39, 1.21], [7.77, 1.52, 4.17], [3.11, 8.72, 9.52]], "Zr": [[9.51, 2.16, 5.32], [8.13, 5.36, 4.86], [4.8, 10.08, 9.99], [2.45, 1.83, 3.26], [1.12, 7.29, 1.86], [9.92, 9.39, 1.07], [1.59, 2.08, 6.41], [9.73, 8.27, 6.73], [2.13, 7.42, 7.06], [9.86, 2.92, 10.69], [7.42, 2.85, 2.63], [2.08, 10.38, 8.62], [10.72, 1.58, 2.08], [4.37, 2.6, 0.58], [3.59, 8.23, 3.92], [6.37, 4.87, 11.16]]}}, "density": {"method": "The volume that VASP's r²SCAN+rVV10 gave after the learned potential's quench.", "known_error": "It was 4% from the measured density (root mean square) in 45 oxide glasses and dense films.", "g_per_cm3": 5.96}, "thermal_conductivity": {"method": "Calculated by the harmonic theory of Allen and Feldman, in r²SCAN+rVV10 without spin, by our plane-wave PAW DFT code. That relaxed the cell's atoms again at its volume, to 0.003 eV/Å, and found its force constants by perturbation theory, at 500 eV and Γ. They were interpolated to 4×4×4 wavevectors, with the long-ranged forces of the Born charges. A mode's diffusivity sums its couplings to the others by the heat flux, and we gave that sum's delta function a Gaussian's standard deviation of 0.89 meV, which is four spacings of the lower half of the modes. The modes have Bose–Einstein statistics, and the structure is frozen at every temperature. Anharmonicity, the long free paths of sound waves, any electrons' heat and a film's interfaces are left out.", "known_error": "It usually reads low, and it failed its check on films. For about 55 bulk oxide glasses at room temperature, it gave a median 0.8 of the measured value, and 0.65 to 1.1 for eight in ten. About a quarter of those were measured as diffusivities, which we multiplied by our own heat capacities. For 19 oxide and nitride films the median was 0.8 too, but that range was 0.5 to 1.6, and it predicted the changes between one laboratory's films no better than assuming none. In–Zn and In–Ga–Zn oxides read 0.45 to 0.75, and no oxide of Hf or Zr could be checked. Other temperatures are nearly unchecked, and the cold values can be much lower still, as Si₃N₄'s was at 100 K.", "at_300_k_w_per_m_k": 0.762, "along_x_y_and_z_at_300_k_w_per_m_k": [0.732, 0.764, 0.789], "by_temperature_w_per_m_k": {"100 K": 0.413, "150 K": 0.555, "200 K": 0.653, "250 K": 0.718, "300 K": 0.762, "400 K": 0.814, "500 K": 0.842, "600 K": 0.858}}, "dielectric_response": {"method": "Perturbation theory in r²SCAN+rVV10 by our DFT code, on a shifted 2×2×2 mesh, with the ions' part from the harmonic modes at Γ. One soft mode can dominate that part in a cell.", "known_error": "These weren't themselves checked against measurements. In 356 oxide cells both constants were a median 2% above those of a method in VASP, whose static constant erred by about 25% against measured oxides. That one was 1.6 to 1.8 times too high for five of nine films with much La or Zr, and only 0.4 to 0.6 of the four highest measured constants, those of Nb₂O₅, SrTa₂O₆, LaLuO₃ and a bismuth borate.", "electronic_dielectric_constant": 4.4, "static_dielectric_constant": 25.0, "mean_born_charges_e": {"La": 4.2, "O": -2.63, "Zr": 4.9}}, "run_times": ["r²SCAN+rVV10 relaxation, perturbation theory with a field and Allen–Feldman sums in our DFT code (103 atoms): 1,142 s on 16 vCPUs (AMD EPYC)."]}